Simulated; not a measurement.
{"formula": "MgSO4·11H2O", "space_group": "P-1", "property": "band gap", "method": {"name": "HSE06, without phonons or spin–orbit coupling, but for the values that name the coupling", "program": "dft", "known_error": "In our tests on crystals of molecules or rare-gas atoms, HSE06's gap was 2 to 4.6 eV narrower than our G₀W₀'s and 3.8 narrower than one measured band gap, though 0.3 above one edge of absorption."}, "notes": ["Coordinates of k are in the reciprocal axes of the conventional cell."], "values": {"band_gap_eV": 7.1, "gap_type": "indirect", "valence_top_at": "zone-boundary point k = (0.5, 0.5, 0)", "conduction_bottom_at": "Γ", "least_direct_gap_eV": 7.15, "least_direct_gap_at": "Γ", "band_gap_with_spin_orbit_eV": 7.1}, "structure": {"cell": {"a": 6.698, "b": 6.621, "c": 17.23, "alpha": 88.94, "beta": 89.66, "gamma": 62.07}, "sites": [["Mg", "1a", 0, 0, 0], ["Mg", "1b", 0, 0, 0.5], ["H", "2i", 0.0311, 0.5898, 0.2162], ["H", "2i", 0.0401, 0.0389, 0.6566], ["H", "2i", 0.0666, 0.7432, 0.7404], ["H", "2i", 0.0811, 0.91, 0.8426], ["H", "2i", 0.1224, 0.5833, 0.5708], ["H", "2i", 0.1299, 0.1909, 0.6124], ["H", "2i", 0.141, 0.2801, 0.4251], ["H", "2i", 0.1641, 0.0326, 0.2606], ["H", "2i", 0.2057, 0.6664, 0.1021], ["H", "2i", 0.2204, 0.2563, 0.974], ["H", "2i", 0.2381, 0.5659, 0.9209], ["H", "2i", 0.2639, 0.5874, 0.2318], ["H", "2i", 0.286, 0.1455, 0.0576], ["H", "2i", 0.283, 0.4001, 0.8541], ["H", "2i", 0.3044, 0.8735, 0.8841], ["H", "2i", 0.3401, 0.2992, 0.1582], ["H", "2i", 0.4065, 0.6855, 0.0633], ["H", "2i", 0.4015, 0.3806, 0.357], ["H", "2i", 0.4383, 0.8101, 0.5398], ["H", "2i", 0.4298, 0.1362, 0.3427], ["H", "2i", 0.4479, 0.7722, 0.4504], ["H", "2i", 0.4645, 0.0419, 0.1808], ["S", "2i", 0.4044, 0.3149, 0.7001], ["O", "2i", 0.001, 0.0909, 0.254], ["O", "2i", 0.0071, 0.2772, 0.4472], ["O", "2i", 0.0337, 0.1181, 0.6075], ["O", "2i", 0.1551, 0.8813, 0.8938], ["O", "2i", 0.1727, 0.5646, 0.1917], ["O", "2i", 0.1865, 0.1674, 0.0132], ["O", "2i", 0.208, 0.4339, 0.7528], ["O", "2i", 0.2513, 0.7134, 0.0536], ["O", "2i", 0.3089, 0.4029, 0.9098], ["O", "2i", 0.3235, 0.3158, 0.6204], ["O", "2i", 0.3446, 0.826, 0.4941], ["O", "2i", 0.3862, 0.2546, 0.3818], ["O", "2i", 0.441, 0.147, 0.1369], ["O", "2i", 0.4535, 0.5705, 0.2987], ["O", "2i", 0.4616, 0.9264, 0.272]], "relaxed_in": "r²SCAN+rVV10", "starting_structure": "a calculated one from the Materials Project"}, "ground_state": {"method": "r²SCAN+rVV10", "program": "dft", "energy_above_hull_meV_per_atom": 2, "band_gap_eV": 5.76, "magnetic_order": "none"}, "notes_on_the_results": {"notes": ["Spin–orbit coupling doesn't change the gap in r²SCAN on this structure, and so is taken not to change HSE06's."]}, "run_times": {"this_property": ["HSE06 single point with band energies (78 atoms, 9 k-points, bands at 7 k-points): 38 s on 16 vCPUs (Intel Xeon).", "r²SCAN single point, 2 runs (78 atoms): 13 s (24 k-points) and 40 s (72 k-points) on 16 vCPUs (Intel Xeon).", "r²SCAN single point with band energies, 2 runs (78 atoms, 24 k-points): 40 s (bands at 29 k-points) and 72 s (bands at 66 k-points) on 16 vCPUs (Intel Xeon).", "r²SCAN+SOC single point with band energies (78 atoms, 24 k-points, with a search for the band edges over many further k-points): 62 s on 16 vCPUs (Intel Xeon).", "Together these used 71 vCPU-minutes.", "Of these, the runs added for a study of the band edges with spin–orbit coupling (methods run: r²SCAN, r²SCAN+SOC) used 61 vCPU-minutes.", "A calculation may also rest on runs that weren't added for it."]}}